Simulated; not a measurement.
{"formula": "K2Si4O9", "space_group": "P6_3/m", "property": "relaxed structure and ground state", "method": {"name": "r²SCAN+D3", "program": "dft", "in_general": "The crystal is relaxed with density functional theory in a plane-wave PAW code, using r²SCAN+D3, with spin. That is r²SCAN, a meta-GGA functional, with the D3(BJ) correction for dispersion forces. DFT starts from a learned potential's guess (PET-MAD or PET-OMat) where that lies near the starting structure, and from the starting structure too where the guess goes far. A few collinear magnetic orders are tried wherever a moment survives, and the relaxation keeps the starting symmetry unless such an order lowers it. All this is at 0 K, for perfectly ordered crystals, without zero-point energy, spin–orbit coupling or a Hubbard U. D3 adds an attraction between pairs of atoms, whose strength goes by their elements and their numbers of neighbours. It is used with Becke–Johnson damping and without its three-body term. D4 has one, but its pair terms differ too, since they depend on charges and have other fitted numbers. In the binding between layers, chains or molecules, that difference outweighed the triples in about half of 38 crystals that we compared. For some elements the pairs' strength can change abruptly with the number of neighbours, which put steps of up to 75 meV per atom in the energies of their measured crystals as we scaled the cells. Such steps turned up with Cr, Mn, Fe, Co, Ni, Ge, Mo, Tc, Ru, Pd, In, Sn, W, Re, Tl and Pb, though seldom with some of them."}, "values": {"volume_Å3_per_atom": 11.89, "density_g_per_cm3": 3.11, "formation_energy_eV_per_atom": -2.906, "band_gap_eV": 5.65, "least_direct_gap_eV": 5.96, "magnetic_order": "none"}, "structure": {"cell": {"a": 6.582, "c": 9.512}, "sites": [["K", "4f", "1/3", "2/3", 0.0563], ["Si", "2b", 0, 0, 0], ["Si", "6h", 0.3647, 0.1289, 0.25], ["O", "6h", 0.4887, 0.4164, 0.25], ["O", "12i", 0.0183, 0.7873, 0.606]], "relaxed_in": "r²SCAN+D3", "starting_structure": "a measured one from the Crystallography Open Database", "before_relaxation": {"space_group": "P6_3/m", "cell": {"a": 6.612, "c": 9.51}, "sites": [["K", "4f", "1/3", "2/3", 0.0578], ["Si", "2b", 0, 0, 0], ["Si", "6h", 0.3653, 0.1319, 0.25], ["O", "6h", 0.4915, 0.4181, 0.25], ["O", "12i", 0.023, 0.7909, 0.6061]]}}, "measured": ["Measured at an unlisted temperature: a = 6.612 Å and c = 9.510 Å (Swanson and Prewitt, American Mineralogist 68, 581, 1983; COD 9000877). That crystal was made under high pressure. The relaxed volume is 0.9% smaller. In the measured cell, the relaxed fractional coordinates put every atom within 0.03 Å of its measured place."], "notes_on_the_results": {"notes": ["Relaxed K₂Si₄O₉: space group P6_3/m, 30 atoms in the primitive cell, 11.89 Å³ per atom, 3.11 g/cm³", "Neighbours: K has 12 O at 2.76 to 3.29 Å. Si1 has 6 O at 1.78 Å [SiO₆ octahedron]. Si2 has 4 O (2 at 1.59, 1 at 1.64 and 1 at 1.66 Å) [SiO₄ tetrahedron, angles 104 to 119°]. O1 has 2 Si at 1.64 and 1.66 Å (134° apart) and 4 K (2 at 2.97 and 2 at 3.29 Å). O2 has 2 Si at 1.59 and 1.78 Å (141° apart) and 2 K at 2.76 and 2.99 Å. The shortest Si–Si distance is 3.04 Å, K–Si 3.40 Å and K–K 3.68 Å.", "Formation energy: −2.906 eV per atom, from bcc K (space group Im-3m), Si (space group Fd-3m) and O₂ molecules.", "Magnetism: no moments survive from a start with parallel spins.", "Band gap (r²SCAN+D3): 5.65 eV, indirect, from M to Γ. The least direct gap is 5.96 eV, at Γ."]}, "run_times": {"this_calculation": ["The learned potential PET-MAD, first guess at the structure, which DFT may not use (30 atoms): 11 s on 4 vCPUs (AMD EPYC).", "r²SCAN+D3 single point (30 atoms, 48 k-points, spin-polarised): 17 s on 4 vCPUs (AMD EPYC).", "r²SCAN+D3 single point (30 atoms, 144 k-points): 6 s on 16 vCPUs (AMD EPYC).", "r²SCAN+D3 relaxation (30 atoms, 48 k-points, 6 steps): 11 s on 16 vCPUs (Intel Xeon).", "r²SCAN+D3 single point with band energies, 2 runs (30 atoms, 48 k-points): 5 s (bands at 24 k-points) and 28 s (bands at 59 k-points) on 16 vCPUs.", "s-dftd3, D3 dispersion energies at several volumes (30 atoms): 1 s on 4 vCPUs (Intel Xeon).", "Together these used 15 vCPU-minutes."]}}